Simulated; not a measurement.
{"formula": "YIrGa2", "space_group": "Cmcm", "property": "optical response and colour of a metal", "method": {"name": "r²SCAN", "program": "dft", "known_error": "In our tests on 21 metals, its reflectance near 633 nm missed the measured one by 4 percentage points in the median, but by 19 to 28 in copper, TiN and AuAl₂, and in an earlier test by 38 in VN."}, "notes": ["The spectrum is that of independent particles, without local fields or spin–orbit coupling. The free electrons' damping isn't calculated, but taken as 0.1 eV. The transitions between bands are smeared by 0.1 eV, and their lifetimes, which would smooth peaks and dips, are left out.", "A reflectance is a flat surface's at normal incidence, and the colour is that of its mirror reflection in daylight. They and ε are means over polarisations. The film is free-standing and has that mean ε, and the sunlight is AM1.5G. The sphere is far smaller than the wavelength, and a value for a range is a mean over photon energy. The dip is the lowest clear local minimum from 390 to 750 nm, and its place is only rough.", "The lowest plasmon is taken as the first energy at which ε₁ rises through zero with an ε₂ under 2, or under 5 if that zero is sharp. The strongest peak of energy loss can lie far higher. Over 8 eV ε₁ often grazes zero, so the plasmon can be many eV wide, and another zero could have counted. Its energy hasn't been tested against measurement."], "structure": {"cell": {"a": 4.276, "b": 10.165, "c": 6.725}, "sites": [["Y", "4c", 0, 0.0799, 0.25], ["Ir", "4c", 0, 0.7947, 0.25], ["Ga", "8f", 0, 0.3613, 0.0547]], "relaxed_in": "r²SCAN", "starting_structure": "a calculated one from the Open Quantum Materials Database"}, "values": {"unscreened_plasma_energy_of_free_electrons_eV": 4.69, "least_unscreened_plasma_energy_over_polarisations_eV": 4.15, "polarisation_of_plasmon_and_onset": "along a", "lowest_plasmon_eV": 14.83, "interband_onset_eV": null, "reflectance_percent": {"450 nm": 44, "550 nm": 53, "633 nm": 54, "650 nm": 52}, "permittivity_at_633_nm": {"ε1": 2.2, "ε2": 20}, "dip_in_reflectance": {"wavelength_nm": 690, "reflectance_percent": 49}, "interband_ε2": {"0.5 eV": 32, "0.75 eV": 28, "1 eV": 25, "1.25 eV": 24, "1.5 eV": 19, "2 eV": 20, "3 eV": 14, "5 eV": 9.8}, "colour_CIELAB": {"L*": 78, "a*": -1, "b*": 8, "C*": 8}, "sunlight_absorbed_by_an_opaque_piece_percent": 44, "daylight_through_a_10_nm_film_percent": 28, "width_of_hyperbolic_range_eV": 0.0, "absorption_of_a_small_sphere_in_water_um2_per_um3": {"400 to 700 nm": 18, "700 to 1350 nm": 6.1}, "mean_interband_ε2_from_800_to_2500_nm": 25}, "ground_state": {"method": "r²SCAN", "program": "dft", "energy_above_hull_meV_per_atom": 18, "magnetic_order": "none"}, "notes_on_the_results": {"notes": ["The free electrons' plasma energy is 4.69 eV (5.4 along a, 4.1 along b and 4.5 along c). The plasmon is given for light polarised along a, where the crystal conducts best. That polarisation's ε₁ first rises through zero at 3.00 eV, but with an ε₂ of 6.9 that is too damped to count as a plasmon. The lowest zero that is sharp, or has little loss, is the plasmon at 14.83 eV.", "Up to 8 eV, the mean ε₂ of the transitions between bands has a local peak of 20 at 2.0 eV. For light polarised along a, the ε₂ of the transitions between bands is already over 1 at 0.3 eV, the lowest energy that is looked at, so no onset is given. A clear window, in which it stays under 1 just above the plasmon, is looked for only where the plasmon lies under 5 eV.", "At 633 nm, by axis, ε is −6.6 + 16i along a, 9.1 + 17i along b and 3.9 + 26i along c. Depending on the polarisation, it reflects 60% along a, 46% along b and 56% along c, a contrast of 14 points.", "The absorption of a small sphere of it in water has no strong, clear peak between 0.5 and 5 eV, but rises to 49 μm² per μm³ by 5 eV. The sphere's plasmon needs ε₁ near −3.5 and a small ε₂.", "From 0.92 eV to 5.36 eV, ε₁ is negative for one polarisation and positive for another, and that is the widest of several such stretches. But to count as hyperbolic it has to be larger in size than ε₂ in both, and no such range is 0.05 eV wide. Within that stretch it comes nearest at 1.70 eV, where ε is −8.9 + 14i along a, 7.8 + 13i along b and 0.00 + 16i along c."]}, "run_times": {"this_property": ["r²SCAN single point with independent-particle optics (8 atoms, 480 k-points, 240-point k-mesh for the optics, 120 bands, k·p interpolation between the k-points): 95 s on 4 vCPUs (AMD EPYC)."]}}